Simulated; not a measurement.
{"formula": "Pd3AuB", "space_group": "Pm-3m", "property": "Mössbauer parameters", "of": {"nucleus": "197Au"}, "method": {"name": "r²SCAN", "program": "dft", "known_error": "In our tests on ten salts, and no alloy, its splittings missed the measured ones by 0.4 mm/s on average, and by as much where they were small."}, "notes": ["The parameters are for atoms at rest. They are calculated with harder PAW data than usual. Velocities are for the γ ray of 77.3 keV.", "The values leave out spin–orbit coupling."], "values": {"sites": {"Au": {"isomer_shift_mm_per_s": null, "quadrupole_splitting_mm_per_s": 0}}}, "structure": {"cell": {"a": 4.162}, "sites": [["Pd", "3c", 0, 0.5, 0.5], ["Au", "1a", 0, 0, 0], ["B", "1b", 0.5, 0.5, 0.5]], "relaxed_in": "r²SCAN", "starting_structure": "a calculated one from the Alexandria database"}, "ground_state": {"method": "r²SCAN", "program": "dft", "energy_above_hull_meV_per_atom": 82, "magnetic_order": "none"}, "notes_on_the_results": {"notes": ["At Au the isomer shift comes out as −0.53 mm/s.", "By Löwdin's projections, Au's d orbitals hold 9.82 electrons. These counts move charge from anions to cations, so they compare only between sites with like neighbours, and to about 0.03 electron.", "The isomer shift is against a source in Pt, from the density at the nucleus by a straight line that is fitted to the measured shifts of 12 sites. It misses those by nearly a fifth of their range, so the shift isn't given as a value.", "The remaining notes are on the crystal's structure and ground state.", "Spin–orbit coupling takes the ground state's density of states at the Fermi level from 0.09 to 0.11 per eV per atom."]}, "run_times": {"this_property": ["r²SCAN single point with electric field gradients, 2 runs (5 atoms, 800 eV cutoff): 19 s (2,916 k-points) and 30 s (5,488 k-points) on 4 vCPUs (Intel Xeon).", "r²SCAN single point (5 atoms, 1,372 k-points): 7 s on 4 vCPUs (Intel Xeon).", "Together these used 3.7 vCPU-minutes."]}}